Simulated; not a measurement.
{"formula": "CsCaCrCl6", "space_group": "P312", "property": "refractive index and optical absorption", "method": {"name": "r²SCAN+U+rVV10 by independent particles, moved to HSE06's gap, without excitons, local fields, phonons or spin–orbit coupling", "program": "dft", "known_error": "We have no test on magnets, and in our tests on 54 other crystals with direct gaps over 1.2 eV, it missed the refractive index measured below the gap by 3% on average."}, "notes": ["In a magnet one shift for all transitions is crude, and those within an ion's own shell, which colour many such crystals, are missing.", "The onsets share the error of HSE06's gap. In our tests on 44 magnetic insulators of 3d metals, HSE06 missed the measured gap, mostly an edge of absorption, by 0.7 eV on average, and was usually too wide.", "Coordinates of k are in the reciprocal axes of the conventional cell.", "The remaining notes are on the crystal's structure and ground state.", "In our tests on five chlorides and bromides, the gap in r²SCAN with a U was up to 1.5 eV too narrow.", "r²SCAN+U+rVV10 can choose the wrong magnetic order, or give one to a crystal that really has none."], "caution": "The crystal's structure or ground state is in some doubt; see the notes after the results.", "values": {"refractive_index_at_long_wavelengths": 1.66, "electronic_permittivity": 2.75, "refractive_index_at_589_nm": 1.69, "refractive_index_at_589_nm_by_polarisation": {"across c": 1.69, "along c": 1.68}, "birefringence_at_long_wavelengths": 0.006, "birefringence_at_589_nm": 0.007, "abbe_number": 31, "onset_of_direct_absorption_at_1_per_μm_eV": 4.34, "onset_above_band_gap_eV": 0.05, "onset_of_direct_absorption_at_10_per_μm_eV": 5.03, "direct_absorption_at_589_nm_per_μm": 0, "efficiency_of_an_ideal_solar_cell_0.5_μm_thick_by_direct_absorption_percent": 0.0}, "structure": {"cell": {"a": 6.644, "c": 7.594}, "sites": [["Cs", "1a", 0, 0, 0], ["Ca", "1d", "1/3", "2/3", 0.5], ["Cr", "1f", "2/3", "1/3", 0.5], ["Cl", "6l", 0.3844, 0.0394, 0.6835]], "relaxed_in": "r²SCAN+U+rVV10 (U = 1 eV on Cr)", "starting_structure": "a calculated one from the Alexandria database"}, "ground_state": {"method": "r²SCAN+U+rVV10", "program": "dft", "energy_above_hull_meV_per_atom": 57, "magnetic_order": "ferromagnetic", "kind_of_order_is_decided_in_this_method": false}, "notes_on_the_results": {"notes": ["Every transition is moved up by 1.24 eV, which makes the least direct gap 4.30 eV, as in HSE06. That is also its band gap, to within 0.02 eV.", "The transition across r²SCAN+U+rVV10's least direct gap, at a point near k = (0.67, −0.33, 0.08), is weak: its Kane energy 2|p|²/m is 0.04 eV, as a mean over polarisations (0.00 across c and 0.12 along c). The first transition at that point whose mean Kane energy is 1 eV or more lies 2.12 eV higher.", "The polarisations' onsets lie close together: their spread, from where one reaches 1 per μm to where all do, is 0.05 eV.", "Up to 11 eV, the mean ε₂, smoothed by 0.1 eV, has 5 peaks, of which the lowest in energy and the most prominent are 1.8 at 5.2 eV, 5.0 at 6.6 eV, 2.3 at 8.2 eV and 2.8 at 10.5 eV.", "The remaining notes are on the crystal's structure and ground state.", "The magnetic order is undecided, since the lowest states are too close to rank with confidence."]}, "run_times": {"this_property": ["HSE06 single point with band energies (9 atoms, 3×3×3 k-mesh, bands at 6 k-points, spin-polarised): 44 s on 16 vCPUs (AMD EPYC).", "r²SCAN+U+rVV10 single point with independent-particle optics (9 atoms, 150 k-points, 75-point k-mesh for the optics, 100 bands, k·p interpolation between the k-points, spin-polarised): 2.6 min on 4 vCPUs (Intel Xeon).", "r²SCAN+U+rVV10 single point with independent-particle optics (9 atoms, 150 k-points, 1 k-point for the optics, 32 empty bands, spin-polarised): 3.2 min on 4 vCPUs (Intel Xeon).", "Together these used 35 vCPU-minutes."]}}